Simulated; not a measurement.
{"fragment": "CH3OH", "formula": "CH4O", "covered_by": "(Cp)*, 3 in the cell, or 1.8 a nm²", "abbreviations": {"Cp": "cyclopentadienyl, C5H5"}, "face": "Ru(10-15)", "about": "Part of a network of reactions for the thermal atomic layer deposition of Ru on itself. The slab was cut from the crystal at rev-vdW-DF2's lattice (a = 2.711, c = 4.276 Å), and is 7.2 Å thick, with its lowest 50% of atoms held. It has narrow (0001) terraces, between steps of both close-packed sorts. In rev-vdW-DF2's tests of this slab with Cl, CO and an adatom, a finer k-mesh than the energies' moved an energy of adsorption by up to 0.01 eV (0.6%), a wider cell (where the site was the same) by 0.01 eV (0.6%), and more held layers by 0.13 eV (7.0%), where the percentages are of those energies' mean size.", "method": "Plane-wave PAW DFT in our DFT code. rev-vdW-DF2 made the structures and vibrations, from starts that learned potentials proposed, and r²SCAN+rVV10, optB88-vdW and RPBE are single points on those structures. optB88-vdW is close kin to rev-vdW-DF2, so their agreement shows little. RPBE has no dispersion, so it binds large fragments too weakly, to the slab and to each other. A star marks what is adsorbed. Energies are electronic, with no zero-point energy unless they say so. PET-MAD ran with D3 dispersion. The slab is Ru100, with its lowest 50 atoms held, in a cell of 1.69 nm² by 25 Å, with a dipole correction. Its k-mesh is 2×2 shifted for structures and 2×2 shifted for energies, which are extrapolated from a Gaussian smearing of 0.2 eV. Each energy had a search for lower electronic states. rev-vdW-DF2's also tested for a magnet, and the other methods have spin only where it found one. In a bond or a structure the slab's atoms are marked (s) and the layer's (l), and z is from the slab's highest atom under the layer alone. Atoms count as bonded within 1.22 times the sum of their covalent radii plus 0.1 Å, and hollows of different stacking aren't told apart. Wavenumbers are with the slab held still, so by the reduced mass the stretch of a bond to one of its atoms is too low, by up to about half where that atom is much the lighter. The layer is held still too, so the stretch of a heavy atom's bond to one of its light atoms can be several times too low. The layer's copies are spectators, and whatever the equation names is added to them. Every structure has that same count, which stay whole on the slab but are arranged anew, and its energy is taken against the layer alone, as its own search arranged it, which needn't be the lowest way. What is added can squeeze the spectators into the rest of a small cell, which can cost more than on a wide face at this coverage. Only a metal atom that is added, bare or in a complex, may bond to spectators, and not if one of its ligands is their like. Any other bond to one counts as another species, and so as another step. Whether such a layer would form, or last at a process's temperature, isn't tested here.", "the_layer_alone_in_rev-vdW-DF2": {"copies_by_their_bonds": {"C to 1 Ru (×4); C to 2 Ru": 2, "C to 1 Ru (×5)": 1}}, "known_errors": ["Against 9 binding energies of H, O and small molecules on Ru, Rh and Ir, derived from measurements, the mean absolute error was 0.33 eV (29% of the mean size) in rev-vdW-DF2, 0.49 (43%) in r²SCAN+rVV10, 0.33 (29%) in optB88-vdW and 0.29 (25%) in RPBE. In rev-vdW-DF2, all of them were too strong. RPBE's error is mostly that of NH₃ and two alkanes, which it binds too weakly or not at all. In rev-vdW-DF2, 7 differences between them of over 0.2 eV (0.61 on average) were 25% off, and 100% had the right sign. So rev-vdW-DF2 missed our pass mark (0.2 eV and 25%, with differences under 50% off and 85% right in sign). Trends between faces are barely tested. No measured case had a halogen, a precursor or a large ligand, or was on Mo or a compound.", "That check is of clean faces. Among spectators only two values were checked, water's binding among O on Ru and CO's barrier to burning among O on Rh (with 0.44 of a layer, against the measured 0.5), and the mean absolute error was 0.18 eV (20% of the mean size) in rev-vdW-DF2, 0.33 (37%) in r²SCAN+rVV10, 0.18 (21%) in optB88-vdW and 0.27 (30%) in RPBE. These are too few for a pass.", "A lower arrangement may exist. A fragment that is no step's reactant has seldom had such a start.", "Of 161 random states and tops on covered faces, a search twice as long from another seed found one lower by over 0.1 eV for 29 (18%), by 1.12 eV at most, and only a higher one for 25. It found one for 1 of the 2 that had none.", "In 14 random cases with no spin in the narrower cells, VASP's r²SCAN+rVV10 gave the saddles' heights over their two ends within 0.008 eV of this program's on average (1.0% of their mean size), and 0.04 eV at worst."], "search": "The learned potential PET-MAD relaxed 66 starts, and then 32 changes to the lowest. Another learned potential relaxed the lowest again. DFT relaxed 4 of the proposed structures.", "reaction": "CH3OH(g) → CH3OH*", "its_energy_eV": {"covered": {"rev-vdW-DF2": -0.82, "r²SCAN+rVV10": -0.93, "optB88-vdW": -0.87, "RPBE": -0.15, "range": "0.78 eV, 113% of their mean size (0.11 eV without RPBE)", "signs": "agree"}, "clean": {"rev-vdW-DF2": -1.02, "r²SCAN+rVV10": -1.19, "optB88-vdW": -1.04, "RPBE": -0.41}}, "rise_from_the_clean_face_eV": {"rev-vdW-DF2": 0.2, "r²SCAN+rVV10": 0.27, "optB88-vdW": 0.17, "RPBE": 0.26, "range": "0.10 eV, 44% of their mean size (0.10 eV without RPBE)", "signs": "agree"}, "in_rev-vdW-DF2": {"bonded": "O to 1 Ru", "bonded_on_the_clean_face": "O to 1 Ru", "bonds_to_the_slab_Å": {"O5–Ru(s)": [2.28]}, "own_bonds_Å": {"C1–H2": 1.1, "C1–H3": 1.1, "C1–H4": 1.1, "C1–O5": 1.45, "O5–H6": 1.0}, "bader_charge_e": -0.03, "bader_charges_e": {"C1": 0.44, "H2": 0.02, "H3": 0.03, "H4": 0.01, "O5": -1.07, "H6": 0.53}, "work_function_eV": {"the_layer_alone": 3.99, "with_it": 3.87}, "wavenumbers_cm-1": "48 75 118 153 172 245 589 961 1038 1123 1287 1399 1424 1436 2890 2968 3042 3185", "to_the_nearest_spectators_Å": ["H6–H(l) 2.56", "H2–H(l) 2.68", "O5–H(l) 2.97"], "structure_Å": "C1 0.00 0.00 2.52; H2 0.16 -0.86 1.84; H3 0.91 0.18 3.10; H4 -0.85 -0.20 3.19; O5 -0.26 1.20 1.76; H6 -1.03 1.05 1.15; Ru(s) 1.09 1.79 0.02; H(l) -3.31 1.28 2.32; H(l) -1.24 -3.13 2.06; H(l) 0.80 3.90 2.43"}, "notes": ["Some of the clean face's values are from a cell of another width."], "run_times": ["a search for a fragment's layers with the learned potential PET-MAD (200 atoms): 5,025 s on 16 vCPUs (AMD EPYC).", "anneals by molecular dynamics, and relaxations with a learned potential, and not DFT (130 atoms): 131 s on one shared H100.", "relaxations with a learned potential, and not DFT, 2 runs (130 to 136 atoms): 1 to 4 s each on one shared H100.", "rev-vdW-DF2 relaxation of a slab in our DFT code, 8 runs (130 to 136 atoms): 377 to 2,040 s each on 16 vCPUs (AMD EPYC, Intel Xeon).", "rev-vdW-DF2 single point on a slab in our DFT code, with a search for lower electronic states, 3 runs (130 to 136 atoms): 138 to 2,362 s each on 16 vCPUs (AMD EPYC, Intel Xeon).", "a search for a fragment's poses with the learned potential PET-MAD (106 atoms): 294 s on 16 vCPUs (Intel Xeon).", "a search for a fragment's poses among spectators with the learned potential PET-MAD (136 atoms): 1,148 s on 16 vCPUs (Intel Xeon).", "r²SCAN+rVV10 single point on a slab in our DFT code, with a search for lower electronic states, 2 runs (130 to 136 atoms): 303 to 363 s each on 16 vCPUs (AMD EPYC).", "optB88-vdW single point on a slab in our DFT code, with a search for lower electronic states, 2 runs (130 to 136 atoms): 91 to 110 s each on 16 vCPUs (AMD EPYC).", "RPBE single point on a slab in our DFT code, with a search for lower electronic states, 2 runs (130 to 136 atoms): 54 to 96 s each on 16 vCPUs (AMD EPYC).", "rev-vdW-DF2 force constants of an adsorbate by finite differences in our DFT code (136 atoms): 2,810 s on 16 vCPUs (Intel Xeon)."]}